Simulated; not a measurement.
{"formula": "RbAgPuS3", "space_group": "Cmcm", "property": "Bader charges", "method": {"name": "r²SCAN+rVV10, with Bader's analysis of the density", "program": "our DFT code", "known_error": "In our tests on over 100 crystals, our DFT code's and VASP's mean charges of an element differed by 0.01 e in the median, and by about 0.3 e at most, in perchlorates, where our DFT code's match a calculation with all the electrons."}, "notes": ["A Bader charge is not an oxidation state: in a salt it's usually smaller, and in an alloy it also counts how the atoms share the space.", "Our own script averages the atoms' charges, and gives any maximum of the density on a bond between two like atoms of a non-metal or metalloid to those atoms.", "The values leave out spin–orbit coupling.", "The remaining notes are on the crystal's structure and ground state.", "A partly filled 5f shell has several states in r²SCAN, and a calculation can end in one that is up to 0.1 eV per atom above the lowest, with another gap and another ranking of the magnetic orders.", "r²SCAN puts the filled 5f levels of plutonium too high and the empty ones too low, so the real gap may be much wider than r²SCAN's.", "r²SCAN+rVV10 can choose the wrong magnetic order, or give one to a crystal that really has none."], "caution": "The crystal's structure or ground state is in some doubt; see the notes after the results.", "values": {"mean_charges_e": {"Rb": 0.83, "Ag": 0.29, "Pu": 1.92, "S": -1.01}, "mean_basin_volumes_Å3": {"Rb": 27.2, "Ag": 19.3, "Pu": 18.8, "S": 29.2}}, "structure": {"cell": {"a": 4.107, "b": 14.251, "c": 10.45}, "sites": [["Rb", "4c", 0, 0.2591, 0.25], ["Ag", "4c", 0, 0.5467, 0.25], ["Pu", "4a", 0, 0, 0], ["S", "4c", 0, 0.9414, 0.25], ["S", "8f", 0, 0.3775, 0.5381]], "relaxed_in": "r²SCAN+rVV10", "starting_structure": "a calculated one from the Open Quantum Materials Database"}, "ground_state": {"method": "r²SCAN+rVV10", "program": "our DFT code", "energy_above_hull_meV_per_atom": 0, "magnetic_order": "antiferromagnetic", "kind_of_order_is_decided_in_this_method": false}, "notes_on_the_results": {"notes": ["The remaining notes are on the crystal's structure and ground state.", "The ground state's moments on plutonium are the spins alone, without the orbital moments that spin–orbit coupling brings. The real moments on plutonium, and their order, may be quite different, or they may vanish.", "The magnetic order is undecided, since the lowest states are too close to rank with confidence."]}, "run_times": {"this_property": ["Our DFT code, r²SCAN+rVV10 single point with Bader charges (24 atoms, 72 k-points, spin-polarised): 91 s on 16 vCPUs (Intel Xeon)."]}}